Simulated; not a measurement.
{"formula": "LaY2Pt2", "space_group": "P4/mbm", "property": "orbital make-up of the electronic states", "method": {"name": "r²SCAN, with Löwdin's projections of the states", "program": "our DFT code", "known_error": "In our tests on 61 crystals, our DFT code and VASP agreed within 0.05 eV on a centre and 1 point on a share nine times in ten, but another choice of orbitals often changes a share by 10 to 60% of itself, and typically moves a centre by 0.1 eV, or by 0.3 for an early metal's d and 0.7 for a metal's p."}, "notes": ["Our DFT code projects the states on free atoms' orbitals, made orthogonal by Löwdin's method, and our own script averages over energy, so counts and shares are approximate.", "A shell's centre is the mean energy of the middle 80% of its filled states, over all its element's atoms, and its marks are the means around their 10% and 90% points. Its count includes its share of the bonds, so a formally empty shell has one too.", "Energies are from the Fermi level, and states are counted down to −12 eV, or −17 for La 5d and Y 4d. A shell may have gaps between its marks, so its centre is a mean and needn't be a level. Weight in a distant band can pull a mark far out, and the centre too.", "Densities of states are of both spins, and are converged to about 5%, except beside narrow peaks and in dips. Those at the Fermi level are averaged over about 0.1 eV, so beside a steep edge they take in its tail.", "The rest of the states lies in shells that aren't named, such as most elements' outer s, or in no orbital, as between the atoms. Most metals' empty p shells aren't projected on, so their neighbours' counts and shares take in part of that weight.", "The d shells of La and Y are wide enough to take in part of the neighbours' states, so their weight in the filled states and at the Fermi level can be too high.", "The f shell of La is empty in the free atom, so its count is mixed in from other states, and its weight in the filled states and at the Fermi level depends much on the projection.", "These states are calculated without spin–orbit coupling, which would split Pt 5d."], "structure": {"cell": {"a": 7.858, "c": 3.996}, "sites": [["La", "2a", 0, 0, 0], ["Y", "4h", 0.1561, 0.6561, 0.5], ["Pt", "4g", 0.3637, 0.8637, 0]], "relaxed_in": "r²SCAN", "starting_structure": "a calculated one from the Alexandria database"}, "values": {"filled_shells": {"La 5d": {"electrons_per_atom": 2.4, "centre_eV": -2.06, "lower_mark_eV": -4.4, "upper_mark_eV": -0.2}, "La 4f": {"electrons_per_atom": 0.2, "centre_eV": -2.22, "lower_mark_eV": -3.9, "upper_mark_eV": -0.2}, "Y 4d": {"electrons_per_atom": 1.9, "centre_eV": -2.45, "lower_mark_eV": -4.6, "upper_mark_eV": -0.3}, "Pt 5d": {"electrons_per_atom": 9.0, "centre_eV": -3.52, "lower_mark_eV": -4.3, "upper_mark_eV": -2.6}}, "states_at_the_fermi_level_per_eV_per_atom": 0.93, "mean_states_per_eV_per_atom_in_ranges_from_the_fermi_level": {"−1.5 to 0 eV": 0.55, "−0.3 to 0 eV": 0.71, "0 to 0.3 eV": 0.9, "0 to 1.5 eV": 1.09}, "shares_at_the_fermi_level_percent": {"Y 4d": 39, "La 5d": 30, "Pt 5d": 6, "La 4f": 3, "the rest": 22}, "states_at_the_fermi_level_per_eV_per_atom_of_its_element": {"La 5d": 1.38, "La 4f": 0.14, "Y 4d": 0.91, "Pt 5d": 0.15}}, "ground_state": {"method": "r²SCAN", "program": "our DFT code", "energy_above_hull_meV_per_atom": 93, "magnetic_order": "none"}, "notes_on_the_results": {"notes": ["Within 1.5 eV of the Fermi level the density of states, per eV and atom and averaged over about 0.1 eV, is highest (1.45) at +0.55 eV. Within 1.5 eV of the Fermi level it is lowest (0.34) at the lower end of that range."]}, "run_times": {"this_property": ["Our DFT code, r²SCAN single point with density of states (10 atoms, 225 k-points, 1,377-point k-mesh for the density of states): 12 s on 16 vCPUs (AMD EPYC)."]}}